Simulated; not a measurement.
{"formula": "AgGaPoSe", "space_group": "I2_12_12_1", "property": "effective masses", "method": {"name": "r²SCAN+rVV10 without spin–orbit coupling or phonons, as the bare bands' conductivity masses, averaged over each edge's carriers at 300 K", "program": "The DFT code and BoltzTraP2 26.3.1"}, "notes": ["A carrier's mass is the harmonic mean over directions.", "The distance to the next band is the least at one k-point, among the states within 0.1 eV of the edge.", "A density-of-states mass gives the effective density of states at 300 K, and can lie under the conductivity mass where a band isn't parabolic.", "Spin–orbit coupling on its heavy atoms can change the masses markedly.", "Coordinates of k are in the reciprocal axes of the conventional cell.", "The remaining notes are on the crystal's structure and ground state.", "Nearly all the compounds of Po from which the hull is built are copies of like elements' compounds, so a missing competing phase is likelier than usual.", "Without spin–orbit coupling, the gap in r²SCAN+rVV10 of a compound of Pb, Bi or Po can be far wider than the real one, as it is in PbTe and Bi₂Te₃.", "With spin–orbit coupling a gap in r²SCAN+rVV10 is usually too narrow, so it needn't be nearer the real one than the gap without."], "caution": "Some of these results are doubtful; see the notes after them.", "structure": {"cell": {"a": 5.981, "b": 6.476, "c": 11.697}, "sites": [["Ag", "4c", 0, 0.25, 0.0874], ["Ga", "4c", 0, 0.25, 0.6224], ["Po", "4a", 0.7581, 0, 0.25], ["Se", "4b", 0.25, 0.9535, 0]], "relaxed_in": "r²SCAN+rVV10", "starting_structure": "a guess, made by putting other elements into another crystal's structure, with its cell estimated from like compounds, by learned potentials and a fit to DFT's volumes"}, "values": {"electron_mass_mₑ": 0.048, "electron_masses_by_direction_mₑ": {"along a": 0.04, "along c": 0.045, "along b": 0.066}, "electron_density_of_states_mass_mₑ": 0.043, "effective_density_of_conduction_states_at_300_K_per_cm3": 2.2e+17, "conduction_bottom_at": "Γ", "distance_to_the_next_conduction_band_eV": 1.86, "hole_mass_mₑ": 0.67, "hole_masses_by_direction_mₑ": {"along a": 0.52, "along c": 0.56, "along b": 1.3}, "hole_density_of_states_mass_mₑ": 1.6, "effective_density_of_valence_states_at_300_K_per_cm3": 5e+19, "valence_top_at": "zone-boundary point k = (0, 0, 1)", "distance_to_the_next_valence_band_eV": 0.01}, "ground_state": {"method": "r²SCAN+rVV10", "program": "dft", "energy_above_hull_meV_per_atom": 63, "magnetic_order": "none"}, "notes_on_the_results": {"notes": ["The valence band comes within 0.02 eV of its top at Γ too.", "Spin–orbit coupling may invert these bands, which would make these masses false."], "on_the_method": {"known_error": "Spin–orbit coupling takes much of this crystal's gap, so these masses can be far off, which our tests don't cover."}}, "run_times": {"this_property": ["r²SCAN+rVV10 single point with band energies, 2 runs (8 atoms, 120 k-points): 42 s (bands at 1 k-point) and 1.9 min (bands at 48 k-points) on 4 vCPUs (Intel Xeon).", "r²SCAN+rVV10 single point with band energies, 5 runs (8 atoms, 120 k-points): from 44 s (bands at 256 k-points) to 84 s (bands at 320 k-points) on 16 vCPUs (Intel Xeon), summing to 5.2 min.", "BoltzTraP2, band interpolation and Boltzmann transport (8 atoms, 4 bands, 807 irreducible k-points): 23 s on 4 vCPUs (Intel Xeon).", "Together these used 94 vCPU-minutes."]}}